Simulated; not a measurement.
{"formula": "Na(NH3)I", "space_group": "P2_1/m", "property": "Bader charges", "method": {"name": "r²SCAN+rVV10, with Bader's analysis of the density", "program": "our DFT code", "known_error": "In our tests on over 100 crystals, our DFT code's and VASP's mean charges of an element differed by 0.01 e in the median, and by about 0.3 e at most, in perchlorates, where our DFT code's match a calculation with all the electrons."}, "notes": ["A Bader charge is not an oxidation state: in a salt it's usually smaller, and in an alloy it also counts how the atoms share the space.", "Our own script averages the atoms' charges, and gives any maximum of the density on a bond between two like atoms of a non-metal or metalloid to those atoms.", "The values leave out spin–orbit coupling.", "The remaining notes are on the crystal's structure and ground state.", "The gap in r²SCAN+rVV10 is typically 20 to 30% too narrow, by our tests.", "With spin–orbit coupling a gap in r²SCAN+rVV10 is usually too narrow, so it needn't be nearer the real one than the gap without."], "structure": {"cell": {"a": 4.645, "b": 6.076, "c": 7.353, "beta": 102.75}, "sites": [["Na", "2e", 0.222, 0.25, 0.095], ["N", "2e", 0.9739, 0.25, 0.3468], ["H", "2e", 0.1221, 0.25, 0.4717], ["H", "4f", 0.1566, 0.6159, 0.6508], ["I", "2e", 0.6109, 0.25, 0.797]], "relaxed_in": "r²SCAN+rVV10", "starting_structure": "a calculated one, made by putting other elements into a structure from the Materials Project or the Crystallography Open Database and relaxing it with the learned potential PET-OMat"}, "values": {"mean_charges_e": {"Na": 0.86, "N": -1.19, "H": 0.38, "I": -0.82}, "mean_basin_volumes_Å3": {"Na": 10.3, "N": 19.7, "H": 4.6, "I": 57.3}}, "ground_state": {"method": "r²SCAN+rVV10", "program": "our DFT code", "energy_above_hull_meV_per_atom": 7, "magnetic_order": "none"}, "run_times": {"this_property": ["Our DFT code, r²SCAN+rVV10 single point with Bader charges (12 atoms, 168 k-points): 11 s on 16 vCPUs (Intel Xeon)."]}}